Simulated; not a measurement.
{"material": "amorphous Al₀.₅Zr₀.₅O₁.₂₇N₀.₃₂ on monolayer MoSe₂", "family": "amorphous insulators on monolayer channels", "design": {"channel": "MoSe2", "host": "Zr", "guest": "Al", "share": 0.5, "nitrogen": 0.2}, "what": "one periodic stack of amorphous Al₀.₅Zr₀.₅O₁.₂₇N₀.₃₂ and monolayer MoSe₂, with two interfaces", "formula": "Al26Mo12Zr26H8N18O68Se24", "method": "A stack is periodic, with one perfect trigonal prismatic sheet of 12 formula units between the two faces of a film of the insulator. The film was melted and quenched alone by the learned potential PET-MAD, with every mass set to 25 u, and four hydrogens on each face, which extra anions balance (two H₂O in an oxide). Restraints kept it within 21 Å, the anions apart, and each hydrogen on an anion near its face. That potential, with D3's dispersion, laid the sheet on the film and set the stack's height. Then r²SCAN+rVV10 relaxed its atoms for up to about eight steps at Γ, and r²SCAN at one other k-point lined up the sheet and the film's middle by the potentials at their atoms. The insulator's edges are medians over 6 cells of the glass alone, which PET-MAD quenched and r²SCAN relaxed. They are from PBE0 with 1/ε∞ of exact exchange, in one snapshot of PET-MAD's zero-point and 300 K vibrations. The sheet is cut from the 2H crystal, as r²SCAN+rVV10 relaxes that. Its edges are the free sheet's in HSE06, each moved as spin–orbit coupling moves r²SCAN's. The code is our DFT code, but for the crystal, the spin–orbit shifts and the glass's ε∞, which are VASP's.", "check_against_measurements": {"summary": "This method failed its check, against 20 barriers for holes by photoemission on MoS₂ and WS₂ of one or more layers. A change of insulator was 1.31 eV off (root mean square), where 0.5 was allowed and predicting no change gives 1.28. The values were 1.0 eV off, and the worst, one each of TiO₂ and ZnO, 2.5 eV. Three changes of channel on silica were 0.95 eV off, against 0.57. Six conduction edges by internal photoemission were from 0.4 eV too low to 1.4 eV too high. These figures are from before hydrogen was tethered to the anions in the melt. The channel's gap, which the barrier for electrons subtracts, is unchecked, as are the density, the permittivity and the bonds.", "properties": {}}, "caveats": ["The barriers rest on the dipoles of the film's faces, which the potential and the assumed amount of hydrogen set, and the standard errors leave that out. The potential feels no long-range field, and nothing keeps a film unpolarised. So a stack's barriers are for the film's middle, between faces whose own can differ by 2 eV. An insulator that is grown on a sheet may meet it quite differently, and its screening of the sheet's gap isn't included.", "A stack has a gap if r²SCAN gives it over 0.3 eV at its one k-point. The others are averaged in, and the mean is unsound if they are the majority.", "By our own rule, a cell is partly crystallised if its cations' strongest Bragg peak is over half a perfect crystal's. Glassy ones have 0.15 to 0.4 of it, and some lie between.", "The hybrid's gaps of these glasses can miss those of real films by about 2 eV either way. Silica's is 9.9 eV against a measured 8.9 (Afanas'ev and Stesmans, 2000).", "The quick quench leaves defects in some films, such as molecules of water, or silicon with under four anions."], "this_stack": {"electron_barrier_ev": 1.415, "hole_barrier_ev": 1.705, "r2scan_gap_at_one_k_point_ev": 1.809}, "mean_of_all_stacks": {"electron_barrier_ev": 1.454, "hole_barrier_ev": 1.669, "percent_with_a_gap": 100.0}, "partly_crystallised": false, "strongest_bragg_peak_of_the_cations": 0.224, "closest_pair_across_without_hydrogen": {"atoms": "Se–O", "angstrom": 3.04}, "hydrogens_on_no_anion": 0, "oxygens_with_two_or_more_hydrogens": 0, "quench_ps": 14.1, "structure_from_learned_potential": {"lattice_angstrom": [[11.46, 0.0, 0.0], [-5.73, 9.924, 0.0], [0.0, 0.0, 24.538]], "sites_fractional": [["Mo", 0.1252, 0.6375, 0.0626], ["Se", 0.7916, 0.304, 0.9952], ["Se", 0.7907, 0.3028, 0.1292], ["Mo", 0.2919, 0.971, 0.0632], ["Se", 0.9599, 0.6394, 0.9955], ["Se", 0.9587, 0.6397, 0.1294], ["Mo", 0.1261, 0.1386, 0.0636], ["Se", 0.7924, 0.805, 0.9953], ["Se", 0.7927, 0.8058, 0.1303], ["Mo", 0.2931, 0.473, 0.0642], ["Se", 0.9598, 0.1381, 0.9955], ["Se", 0.9588, 0.1382, 0.1306], ["Mo", 0.4582, 0.8029, 0.064], ["Se", 0.127, 0.4713, 0.9954], ["Se", 0.123, 0.4703, 0.1301], ["Mo", 0.4601, 0.3053, 0.0638], ["Se", 0.1268, 0.973, 0.9956], ["Se", 0.1256, 0.972, 0.1308], ["Mo", 0.6265, 0.6384, 0.0631], ["Se", 0.2938, 0.3079, 0.9977], ["Se", 0.2928, 0.3051, 0.1313], ["Mo", 0.7925, 0.9713, 0.0632], ["Se", 0.4587, 0.6376, 0.9959], ["Se", 0.4615, 0.6385, 0.1311], ["Mo", 0.624, 0.1367, 0.0631], ["Se", 0.2928, 0.8042, 0.9956], ["Se", 0.2901, 0.8025, 0.1302], ["Mo", 0.7923, 0.4717, 0.0626], ["Se", 0.4582, 0.1383, 0.9957], ["Se", 0.4579, 0.1368, 0.1308], ["Mo", 0.9594, 0.8064, 0.0629], ["Se", 0.6254, 0.4711, 0.9956], ["Se", 0.627, 0.4721, 0.1308], ["Mo", 0.9589, 0.3041, 0.0625], ["Se", 0.6231, 0.9693, 0.997], ["Se", 0.626, 0.9711, 0.1308], ["Zr", 0.6445, 0.9691, 0.8085], ["Al", 0.9655, 0.9498, 0.3819], ["N", 0.8488, 0.4628, 0.4391], ["N", 0.205, 0.4623, 0.3545], ["N", 0.6297, 0.6862, 0.5771], ["O", 0.6745, 0.5517, 0.4647], ["N", 0.5408, 0.7445, 0.7921], ["Al", 0.525, 0.1967, 0.6334], ["N", 0.1439, 0.187, 0.7926], ["N", 0.3694, 0.0921, 0.8036], ["O", 0.5126, 0.052, 0.6012], ["N", 0.3108, 0.2719, 0.3633], ["N", 0.5822, 0.9679, 0.6999], ["O", 0.4799, 0.1466, 0.7018], ["Zr", 0.1533, 0.8036, 0.381], ["O", 0.8086, 0.7819, 0.3842], ["O", 0.4414, 0.9008, 0.8225], ["Al", 0.2067, 0.0862, 0.8277], ["Zr", 0.0044, 0.8757, 0.5158], ["O", 0.9334, 0.7853, 0.2457], ["O", 0.7226, 0.0276, 0.8793], ["Al", 0.3673, 0.089, 0.4757], ["Zr", 0.8168, 0.5133, 0.6074], ["Zr", 0.7444, 0.1701, 0.698], ["O", 0.1427, 0.7191, 0.2907], ["O", 0.9797, 0.0906, 0.3432], ["O", 0.085, 0.9576, 0.6023], ["O", 0.9158, 0.4595, 0.2373], ["O", 0.4237, 0.5137, 0.6553], ["O", 0.4747, 0.7123, 0.3115], ["Zr", 0.5195, 0.9793, 0.4074], ["O", 0.2896, 0.2152, 0.8798], ["O", 0.1162, 0.4987, 0.6765], ["Zr", 0.9863, 0.1099, 0.6375], ["O", 0.1656, 0.6379, 0.4457], ["Al", 0.2184, 0.7029, 0.6822], ["O", 0.4118, 0.3385, 0.7318], ["Zr", 0.2972, 0.5758, 0.4233], ["Al", 0.8916, 0.113, 0.469], ["N", 0.907, 0.6753, 0.5426], ["O", 0.7464, 0.0254, 0.5117], ["Zr", 0.3758, 0.5021, 0.3109], ["Zr", 0.0069, 0.734, 0.8234], ["O", 0.1484, 0.6842, 0.8429], ["Al", 0.7259, 0.6387, 0.5274], ["O", 0.9833, 0.2584, 0.5151], ["O", 0.2545, 0.883, 0.6889], ["Al", 0.5009, 0.9033, 0.633], ["O", 0.8127, 0.1524, 0.2512], ["O", 0.3434, 0.8359, 0.359], ["O", 0.8143, 0.9536, 0.7796], ["Zr", 0.7645, 0.5785, 0.3901], ["Al", 0.7117, 0.7749, 0.7703], ["Al", 0.1208, 0.3627, 0.7106], ["O", 0.6554, 0.7293, 0.7011], ["Zr", 0.423, 0.6128, 0.5875], ["O", 0.431, 0.9289, 0.2397], ["O", 0.7399, 0.5188, 0.3061], ["N", 0.3904, 0.2363, 0.6105], ["Al", 0.4356, 0.3789, 0.4185], ["Al", 0.1756, 0.3496, 0.5291], ["O", 0.7047, 0.3082, 0.6507], ["Al", 0.2814, 0.0976, 0.3542], ["O", 0.8365, 0.5628, 0.8691], ["Zr", 0.6139, 0.7681, 0.3747], ["O", 0.477, 0.776, 0.4291], ["Zr", 0.0492, 0.8344, 0.6732], ["Al", 0.7985, 0.2932, 0.262], ["Al", 0.7382, 0.753, 0.6391], ["O", 0.3475, 0.0354, 0.4076], ["O", 0.3039, 0.7246, 0.7466], ["Zr", 0.5434, 0.3421, 0.3048], ["Al", 0.8266, 0.3105, 0.4021], ["Al", 0.5115, 0.0789, 0.2752], ["O", 0.8526, 0.1775, 0.6173], ["O", 0.9879, 0.033, 0.4488], ["O", 0.4014, 0.1314, 0.3014], ["O", 0.8074, 0.8241, 0.5059], ["Zr", 0.1334, 0.2756, 0.387], ["Zr", 0.941, 0.6361, 0.2795], ["N", 0.3736, 0.723, 0.6451], ["O", 0.1282, 0.1916, 0.5682], ["O", 0.7282, 0.8904, 0.3033], ["Zr", 0.6577, 0.3417, 0.4799], ["O", 0.6608, 0.1961, 0.4261], ["O", 0.0286, 0.7445, 0.7449], ["Zr", 0.336, 0.7643, 0.2816], ["O", 0.5912, 0.0489, 0.33], ["N", 0.4478, 0.2771, 0.4814], ["Al", 0.0938, 0.5302, 0.6074], ["Zr", 0.3181, 0.3747, 0.8126], ["O", 0.6566, 0.1442, 0.7758], ["O", 0.1772, 0.2761, 0.667], ["Al", 0.9821, 0.0828, 0.7573], ["Al", 0.7141, 0.8748, 0.5506], ["O", 0.0584, 0.7902, 0.4571], ["O", 0.0032, 0.9862, 0.7006], ["Al", 0.867, 0.2727, 0.5581], ["N", 0.6524, 0.4444, 0.5602], ["O", 0.7029, 0.972, 0.3997], ["Al", 0.3519, 0.3351, 0.6655], ["O", 0.3048, 0.5155, 0.857], ["O", 0.2949, 0.5789, 0.2446], ["Zr", 0.3216, 0.6873, 0.8272], ["Zr", 0.4441, 0.6586, 0.7164], ["O", 0.3679, 0.4337, 0.5489], ["O", 0.7192, 0.421, 0.7719], ["O", 0.5882, 0.3791, 0.3874], ["Al", 0.4665, 0.357, 0.5509], ["O", 0.2241, 0.0287, 0.5165], ["O", 0.4701, 0.0123, 0.4888], ["O", 0.7032, 0.2248, 0.5337], ["Zr", 0.8048, 0.0927, 0.3286], ["O", 0.9168, 0.2229, 0.4118], ["Al", 0.5967, 0.0417, 0.5374], ["O", 0.8212, 0.9235, 0.6122], ["O", 0.8331, 0.3073, 0.3319], ["N", 0.941, 0.4566, 0.5659], ["Al", 0.2256, 0.1108, 0.5778], ["N", 0.2302, 0.3867, 0.4562], ["O", 0.7868, 0.6938, 0.8021], ["O", 0.5581, 0.8745, 0.5686], ["O", 0.2045, 0.5094, 0.5635], ["O", 0.9582, 0.6542, 0.3608], ["O", 0.0887, 0.6785, 0.6328], ["O", 0.6279, 0.251, 0.2546], ["O", 0.2735, 0.4755, 0.7499], ["O", 0.4635, 0.4254, 0.2628], ["N", 0.9443, 0.2015, 0.7163], ["O", 0.0874, 0.9197, 0.8446], ["N", 0.4901, 0.5542, 0.3863], ["N", 0.1136, 0.9455, 0.3558], ["Zr", 0.5314, 0.2782, 0.767], ["O", 0.5238, 0.4216, 0.8267], ["O", 0.8509, 0.6913, 0.6515], ["Zr", 0.9969, 0.5899, 0.4912], ["Al", 0.7023, 0.5234, 0.8202], ["Zr", 0.4087, 0.9659, 0.7447], ["H", 0.9796, 0.8759, 0.2599], ["H", 0.2173, 0.5203, 0.2229], ["H", 0.692, 0.8643, 0.2672], ["H", 0.9669, 0.4666, 0.2048], ["H", 0.396, 0.0631, 0.8387], ["H", 0.7715, 0.0456, 0.9127], ["H", 0.8482, 0.4939, 0.8862], ["H", 0.2302, 0.2154, 0.9076]]}, "structure_after_r2scan": {"lattice_angstrom": [[11.46, 0.0, 0.0], [-5.73, 9.924, 0.0], [0.0, 0.0, 24.538]], "sites_fractional": [["Mo", 0.1001, 0.6426, 0.062], ["Se", 0.7659, 0.3078, 0.994], ["Se", 0.7659, 0.3074, 0.1285], ["Mo", 0.2667, 0.9759, 0.063], ["Se", 0.9347, 0.6447, 0.9948], ["Se", 0.9332, 0.6432, 0.1294], ["Mo", 0.1008, 0.1429, 0.063], ["Se", 0.7673, 0.8095, 0.9944], ["Se", 0.767, 0.8103, 0.1302], ["Mo", 0.2681, 0.4777, 0.0634], ["Se", 0.935, 0.1421, 0.9945], ["Se", 0.9333, 0.1424, 0.1301], ["Mo", 0.4337, 0.8091, 0.0633], ["Se", 0.1017, 0.4765, 0.9944], ["Se", 0.0987, 0.475, 0.1295], ["Mo", 0.4348, 0.3096, 0.0631], ["Se", 0.1013, 0.9771, 0.995], ["Se", 0.1003, 0.9765, 0.131], ["Mo", 0.6012, 0.6426, 0.0623], ["Se", 0.268, 0.3118, 0.9967], ["Se", 0.2679, 0.31, 0.1311], ["Mo", 0.7666, 0.9762, 0.062], ["Se", 0.434, 0.6434, 0.995], ["Se", 0.4365, 0.6436, 0.1308], ["Mo", 0.5986, 0.1407, 0.0624], ["Se", 0.2677, 0.8099, 0.9949], ["Se", 0.265, 0.8073, 0.1304], ["Mo", 0.7668, 0.4759, 0.0617], ["Se", 0.4327, 0.1422, 0.9949], ["Se", 0.4334, 0.1419, 0.1309], ["Mo", 0.9343, 0.811, 0.0627], ["Se", 0.5997, 0.4753, 0.9943], ["Se", 0.6022, 0.4766, 0.1304], ["Mo", 0.9336, 0.3083, 0.0616], ["Se", 0.5976, 0.9742, 0.9951], ["Se", 0.6014, 0.9759, 0.1306], ["Zr", 0.6525, 0.9666, 0.811], ["Al", 0.9672, 0.9497, 0.3816], ["N", 0.8521, 0.463, 0.4395], ["N", 0.2072, 0.457, 0.3556], ["N", 0.6401, 0.6879, 0.5776], ["O", 0.6769, 0.5529, 0.4655], ["N", 0.5512, 0.7436, 0.792], ["Al", 0.5343, 0.1965, 0.6344], ["N", 0.1544, 0.1862, 0.7938], ["N", 0.3796, 0.0894, 0.8042], ["O", 0.524, 0.0538, 0.6011], ["N", 0.3155, 0.2681, 0.3633], ["N", 0.5916, 0.9669, 0.6991], ["O", 0.4892, 0.1457, 0.7026], ["Zr", 0.1517, 0.7985, 0.3806], ["O", 0.809, 0.7827, 0.3834], ["O", 0.4504, 0.8965, 0.824], ["Al", 0.2175, 0.0848, 0.8291], ["Zr", 0.0134, 0.8723, 0.5173], ["O", 0.9218, 0.7817, 0.2448], ["O", 0.7305, 0.0193, 0.8837], ["Al", 0.3734, 0.0861, 0.4763], ["Zr", 0.8233, 0.5106, 0.6084], ["Zr", 0.7552, 0.1687, 0.6979], ["O", 0.1379, 0.7136, 0.2893], ["O", 0.9816, 0.0894, 0.3419], ["O", 0.0928, 0.9598, 0.6038], ["O", 0.9123, 0.4605, 0.2371], ["O", 0.4351, 0.5145, 0.6561], ["O", 0.4759, 0.7115, 0.3068], ["Zr", 0.5223, 0.9787, 0.4061], ["O", 0.3045, 0.2157, 0.8802], ["O", 0.1267, 0.4998, 0.6766], ["Zr", 0.9972, 0.1106, 0.6382], ["O", 0.1681, 0.6292, 0.4449], ["Al", 0.2299, 0.7042, 0.6823], ["O", 0.4215, 0.3373, 0.7332], ["Zr", 0.3034, 0.5731, 0.4227], ["Al", 0.9019, 0.1171, 0.4691], ["N", 0.9147, 0.6733, 0.5431], ["O", 0.7574, 0.0268, 0.5116], ["Zr", 0.377, 0.5028, 0.3086], ["Zr", 0.0177, 0.7327, 0.8237], ["O", 0.1566, 0.6789, 0.8417], ["Al", 0.7341, 0.6378, 0.5281], ["O", 0.9953, 0.2621, 0.5145], ["O", 0.2664, 0.8843, 0.6891], ["Al", 0.5102, 0.9034, 0.632], ["O", 0.8119, 0.1535, 0.2505], ["O", 0.3416, 0.833, 0.3572], ["O", 0.8231, 0.9532, 0.7819], ["Zr", 0.7619, 0.577, 0.3905], ["Al", 0.7219, 0.7742, 0.7709], ["Al", 0.1309, 0.3645, 0.7116], ["O", 0.6673, 0.7304, 0.7015], ["Zr", 0.4329, 0.6124, 0.5877], ["O", 0.4283, 0.927, 0.2382], ["O", 0.7373, 0.5144, 0.3071], ["N", 0.3992, 0.2364, 0.612], ["Al", 0.4328, 0.3782, 0.4206], ["Al", 0.1873, 0.3504, 0.5289], ["O", 0.7143, 0.3082, 0.6515], ["Al", 0.2838, 0.0933, 0.3549], ["O", 0.8488, 0.5589, 0.8681], ["Zr", 0.6161, 0.7681, 0.3712], ["O", 0.4788, 0.775, 0.4259], ["Zr", 0.0598, 0.8347, 0.6738], ["Al", 0.7971, 0.2943, 0.2621], ["Al", 0.7497, 0.7546, 0.6393], ["O", 0.3531, 0.0344, 0.408], ["O", 0.3163, 0.7267, 0.7463], ["Zr", 0.5401, 0.3382, 0.307], ["Al", 0.8317, 0.3117, 0.4018], ["Al", 0.5115, 0.077, 0.2742], ["O", 0.8639, 0.1794, 0.6177], ["O", 0.9971, 0.0393, 0.4471], ["O", 0.4015, 0.1271, 0.3019], ["O", 0.8192, 0.8253, 0.5066], ["Zr", 0.1399, 0.2706, 0.3873], ["Zr", 0.9365, 0.6373, 0.2792], ["N", 0.3844, 0.7232, 0.6448], ["O", 0.1377, 0.1927, 0.5687], ["O", 0.733, 0.8915, 0.3005], ["Zr", 0.6608, 0.3393, 0.4791], ["O", 0.6651, 0.1955, 0.4247], ["O", 0.0408, 0.7444, 0.7451], ["Zr", 0.3327, 0.7627, 0.2804], ["O", 0.5917, 0.0456, 0.3283], ["N", 0.4524, 0.2742, 0.4828], ["Al", 0.1041, 0.5317, 0.6074], ["Zr", 0.33, 0.3734, 0.8134], ["O", 0.6645, 0.1389, 0.7766], ["O", 0.1877, 0.2779, 0.6681], ["Al", 0.9919, 0.0825, 0.7587], ["Al", 0.7246, 0.8757, 0.5507], ["O", 0.068, 0.7876, 0.4583], ["O", 0.0121, 0.986, 0.7018], ["Al", 0.8766, 0.273, 0.558], ["N", 0.6608, 0.4445, 0.5608], ["O", 0.7041, 0.9705, 0.3976], ["Al", 0.3618, 0.3357, 0.667], ["O", 0.3163, 0.5132, 0.858], ["O", 0.2756, 0.5671, 0.2466], ["Zr", 0.3296, 0.6816, 0.8268], ["Zr", 0.4564, 0.6606, 0.7163], ["O", 0.3775, 0.4337, 0.5497], ["O", 0.7297, 0.4175, 0.7719], ["O", 0.5883, 0.3781, 0.3897], ["Al", 0.475, 0.3564, 0.5521], ["O", 0.2319, 0.0252, 0.5181], ["O", 0.4784, 0.0115, 0.4887], ["O", 0.7133, 0.2254, 0.5327], ["Zr", 0.8077, 0.0941, 0.3276], ["O", 0.921, 0.2236, 0.4117], ["Al", 0.6071, 0.0427, 0.5367], ["O", 0.8312, 0.925, 0.6129], ["O", 0.8366, 0.3063, 0.3315], ["N", 0.9496, 0.4567, 0.5668], ["Al", 0.2344, 0.111, 0.5784], ["N", 0.248, 0.3848, 0.4557], ["O", 0.7976, 0.6922, 0.802], ["O", 0.5683, 0.8758, 0.5678], ["O", 0.2138, 0.5098, 0.5629], ["O", 0.9556, 0.6547, 0.3605], ["O", 0.1025, 0.6814, 0.6323], ["O", 0.6265, 0.25, 0.2554], ["O", 0.2837, 0.4775, 0.7515], ["O", 0.4624, 0.4213, 0.2633], ["N", 0.9542, 0.201, 0.7173], ["O", 0.0983, 0.9181, 0.8458], ["N", 0.4945, 0.555, 0.3835], ["N", 0.1156, 0.9435, 0.3574], ["Zr", 0.5413, 0.2755, 0.7683], ["O", 0.5364, 0.4202, 0.8273], ["O", 0.8619, 0.6916, 0.6517], ["Zr", 0.0023, 0.5861, 0.4918], ["Al", 0.7142, 0.5217, 0.8199], ["Zr", 0.4201, 0.9638, 0.7447], ["H", 0.937, 0.8669, 0.2589], ["H", 0.1803, 0.5051, 0.2422], ["H", 0.6872, 0.8686, 0.2658], ["H", 0.9648, 0.4692, 0.2047], ["H", 0.4052, 0.0601, 0.8395], ["H", 0.8095, 0.0254, 0.9001], ["H", 0.8626, 0.4895, 0.8835], ["H", 0.2496, 0.2212, 0.9087]]}, "definitions": "The barrier for holes is the channel's valence edge less the insulator's, and that for electrons is the insulator's conduction edge less the channel's. By our own rule, the glass's valence edge passes over one filled level for every 20 anions, which in oxides usually puts it 0.2 to 0.7 eV under the highest, and with nitrogen can put it further. Its conduction edge passes over up to as many empty levels that are spread over fewer than ten atoms.", "run_times": ["r²SCAN and HSE06 on the channel in our DFT code, 2 runs (3 to 12 atoms): 10 to 58 s each on 16 vCPUs (AMD EPYC).", "melt, quench and vibrations of the glass with PET-MAD, 6 runs (114 atoms): 2,313 to 2,635 s each on 4 vCPUs (AMD EPYC).", "r²SCAN relaxation of the glass in our DFT code, 6 runs (114 atoms): 119 to 658 s each on 16 vCPUs (AMD EPYC).", "levels of the glass in our DFT code, once with HSE06 and twice with dielectric-dependent PBE0, 6 runs (114 atoms): 182 to 425 s each on 16 vCPUs (AMD EPYC, Intel Xeon).", "melt and quench of the film with PET-MAD, 16 runs (146 atoms): 2,467 to 2,744 s each on 4 vCPUs (AMD EPYC).", "relaxation of the sheet on the film with PET-MAD and D3, 16 runs (182 atoms): 464 to 958 s each on 4 vCPUs (AMD EPYC).", "r²SCAN+rVV10 relaxation of the stack in our DFT code, 16 runs (182 atoms): 94 to 191 s each on 16 vCPUs (AMD EPYC, Intel Xeon)."]}